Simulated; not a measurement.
{"material": "amorphous Si₈₀Al₂₀ oxide", "family": "silicate glasses and oxynitrides", "design": {"base": "Si", "second": "Al", "second_percent": 20, "third": null, "third_percent": 0, "fourth": null, "fourth_percent": 0, "nitrogen": 0}, "nominal_atomic_percent": {"Al": 6.9, "O": 65.52, "Si": 27.59}, "method": "The learned potential PET-MAD-S 1.6 cooled 6 melts of about 100 atoms (starting temperature 4100 to 4400 K) at 90 to 97 K/ps, with its pressure corrected to DFT's, to 45% of their starting temperature, and then to 300 K in a few ps. r²SCAN+rVV10 then relaxed each glass's atoms and volume at 0 K. Springs kept the hot anions from pairing. So fast a quench leaves more disorder than a real glass has, and the composition may really crystallise or unmix. VASP then calculated the cells in r²SCAN+rVV10 at one k-point, without spin. A cell counts as relaxed if no force is over 0.15 eV/Å. A learned potential proposes how the ions follow a strain or a field, and directions in which it slides are pinned. That can leave one cell's modulus a fifth too high. The moduli are Voigt's averages, an upper bound. Neighbours are counted within 1.32 times the cation's usual distance to its three nearest anions, and their means are over the cations. The mean bond length averages each kind of bond's median. The formation energy is from the elements' crystals and molecules, whose runs had their own cutoff and k-meshes, with no correction. The electrons' responses are plain r²SCAN's. The spectrum is of independent electrons on a finer mesh, with the empty bands raised by HSE06's shift. Tauc's line is fitted where α is 30,000 to 200,000 per cm, and no gap is given where it ends well below the cells' lowest transitions. The index is at 633 nm, from ε∞ in a finite field, with that spectrum's dispersion.", "check_against_measurements": {"summary": "Against measurements on dense films and bulk glasses of oxides and oxynitrides, this method's mean error, and its root-mean-square error in a change, were: density 1% low and 5% (45 cases); Young's modulus 18% low and 21% (29 cases); index 1% high and 3% (34 cases); dielectric constant κ 3% low and 37% (76 cases); Tauc gap 13% low and 23% (31 cases, and 1 with no value). Over amorphous materials of all sorts, they were 1% high and 2% for 50 bond lengths, and 1% high and 13% for 53 coordination numbers. No formation energy or thermal conductivity was compared.", "properties": {"density": {"bar": "met", "least_change_taken_as_resolved": "12%"}, "Young's modulus": {"bar": "missed, with an error in a change of 21% (23% among films), against a bar of 11% and 64% for predicting no change", "least_change_taken_as_resolved": "26%"}, "refractive index": {"bar": "missed, with an error in a change of 4.1% among films, against a bar of 3.5% and 19% for predicting no change", "least_change_taken_as_resolved": "7%"}, "dielectric constant κ": {"bar": "missed, with an error in a change of 37% (45% among films), against a bar of 15% and 90% for predicting no change", "least_change_taken_as_resolved": "45%"}, "Tauc gap": {"bar": "missed, with an error in a change of 23%, against a bar of 9% and 39% for predicting no change", "least_change_taken_as_resolved": "26%"}, "mean bond length": {"bar": "missed, with an error in a change of 2.7% among films, against a bar of 2% and 22% for predicting no change", "least_change_taken_as_resolved": "4%"}, "mean coordination number": {"bar": "missed, with an error in a change of 13% (15% among films), against a bar of 10% and 69% for predicting no change", "least_change_taken_as_resolved": "17%"}}}, "density_g_per_cm3": {"mean": 2.306, "standard_error": 0.031, "cells": 6}, "youngs_modulus_gpa": {"mean": 72.489, "standard_error": 4.019, "cells": 6}, "refractive_index": {"mean": 1.48, "standard_error": 0.009, "cells": 4}, "static_dielectric_constant": {"mean": 4.249, "standard_error": 0.092, "cells": 4}, "tauc_gap_ev": {"mean": 7.054, "standard_error": 0.077, "cells": 4}, "mean_coordination": {"mean": 4.058, "standard_error": 0.016, "cells": 6}, "mean_bond_length_angstrom": {"mean": 1.65, "standard_error": 0.001, "cells": 6}, "formation_energy_ev_per_atom": {"mean": -2.997, "standard_error": 0.009, "cells": 6}, "reuss_lower_bound_on_youngs_modulus_gpa": 64.302, "neighbours": {"Al": {"O": {"number": 4.214, "median_distance_angstrom": 1.766}}, "O": {"Al": {"number": 0.448, "median_distance_angstrom": 1.766}, "Si": {"number": 1.689, "median_distance_angstrom": 1.619}}, "Si": {"O": {"number": 4.018, "median_distance_angstrom": 1.619}}}, "spectrum": {"note": "Near and below the gap it includes the defect states that so fast a quench leaves.", "photon_energy_ev": [6.1, 6.6, 7.1, 7.6, 8.1, 8.6, 9.1, 9.6, 10.1], "epsilon_2": [0.001, 0.004, 0.024, 0.074, 0.154, 0.276, 0.445, 0.659, 0.937]}, "notes_on_the_results": {"remarks": ["HSE06's highest filled and lowest empty levels at Γ, which may be a defect's, lie 6.58, 6.36, 5.90, 6.45 eV apart in the cells. It puts the six levels on each side of the gap 1.12 eV further apart, on average, than r²SCAN does.", "Tauc's line is fitted to the cells' mean r²SCAN spectrum of independent electrons, raised by that much, where α is 30,000 to 200,000 cm⁻¹. α first reaches 10,000 cm⁻¹ at 7.35 eV and 100,000 cm⁻¹ at 8.95 eV.", "The cells' own indices are 1.453, 1.490, 1.485, 1.493, and those cells' mean density is 2.279 g/cm³."]}, "run_times": ["melt and quench on the learned potential PET-MAD-S 1.6 (with VASP's single points, to correct its pressure), 5 runs (96 to 104 atoms): 5,149 to 7,166 s each on 4 vCPUs (AMD EPYC).", "r²SCAN+rVV10 relaxation in VASP, 6 runs (96 to 104 atoms): 225 to 411 s each on 16 vCPUs (AMD EPYC, Intel Xeon).", "r²SCAN response to a field in VASP, 4 runs (96 to 104 atoms): 1,083 to 2,216 s each on 16 vCPUs (AMD EPYC).", "r²SCAN response to a field in VASP (again, by damped steps, as the Born charges had missed their sum rule), 2 runs (96 to 104 atoms): 1,310 to 2,648 s each on 16 vCPUs (AMD EPYC).", "r²SCAN+rVV10 force constants in VASP, 4 runs (96 to 104 atoms): 459 to 755 s each on 16 vCPUs (AMD EPYC).", "r²SCAN+rVV10 elastic constants in VASP, 6 runs (96 to 104 atoms): 609 to 1,223 s each on 16 vCPUs (AMD EPYC, Intel Xeon).", "HSE06 levels in VASP, 4 runs (96 to 104 atoms): 126 to 217 s each on 16 vCPUs (AMD EPYC).", "r²SCAN optical spectrum in VASP, 4 runs (96 to 104 atoms): 370 to 792 s each on 16 vCPUs (AMD EPYC, Intel Xeon).", "melt and quench on the learned potential PET-MAD-S 1.6 (104 atoms): 3,720 s on 4 vCPUs (Intel Xeon)."]}